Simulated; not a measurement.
{"formula": "Bi2Se3", "space_group": "R-3m", "property": "a dopant's or impurity's charge states, levels and formation energy", "of": {"defect": "I on Se's site", "site": ["Se", "6c", 0, 0, 0.2143]}, "series": ["Guests on Se's site in Bi2Se3 (R-3m)", "I on Se's site in different crystals"], "results": {"r²SCAN+rVV10": {"method": {"name": "r²SCAN+rVV10 supercell at one k-point, searched from several starting structures in PBEsol, corrected for its size, and set against HSE06's band edges, with the energies of the states that are stable or nearly so from a larger supercell of 95 atoms at four k-points", "program": "VASP 6.6.1 for the supercells and the alignment of the band edges, and our DFT code for the host's permittivities, gap in HSE06 and competing phases, with our own scripts for the search, the relaxations and the size correction", "known_error": "As it's run here, 16 levels of single donors were 0.12 eV from measured ones on average, or 39% of their mean depth. It gave no value for 4 more, which may be the harder ones. For impurities of all sorts it missed our pass mark in Ge, since it lacked over a fifth of the levels and it often mistook the change from one guest to another: 29 levels were 24% of the gap off on average, and mostly too high. The tests of the method as it's run here weren't blind: the calculation, and our rules for which values count, were refined after results on those cases had been seen, though nothing was fitted to them. With earlier builds and no larger supercell, a blind test missed our pass mark on 20 donors, whose depths were 0.15 eV from measured ones on average (75% of the mean depth). Formation energies were checked only for 8 interstitial 3d metals in Si, and were 0.43 eV (16%) from measured ones on average, and mostly too low.", "formation_energies": "They are VASP's, all lowered by 0.03 eV, which is our DFT code's difference from it on single points at a charge of +1, each with its own elements. That is because VASP's PAW files here are lighter."}, "values": {"host_band_gap_in_HSE06_eV": 0.81, "stable_charges": [1, 0], "further_charges_may_be_stable": true, "transition_levels": [{"charges": "+1/0", "rests_on": "a hydrogen-like model with r²SCAN's band mass", "above_valence_band_eV": 0.81, "below_conduction_band_eV": 0.0, "kind": "shallow donor"}], "formation_energy_with_fermi_level_at_valence_band_top_eV": {"+1": -0.11, "0": 0.7}, "formation_energy_with_fermi_level_in_mid_gap_eV": 0.29, "growth_for_these_energies": {"favours_the_defect": "most", "chemical_potentials_from_elements_at_0_K_eV": {"I": -1.06, "Se": -0.73}, "in_equilibrium_with": ["elemental Bi", "I₂ gas at 1000 K and 1 bar"]}}, "bader_charges": {"method": "Bader's partition of r²SCAN+rVV10's density in our DFT code, on VASP's structures and spins, in units of e. They are usually much smaller than formal charges.", "by_the_cell's_charge": {"+1": {"guest": -0.36, "atom_that_it_replaces": -0.66, "nearest_neighbours": [{"element": "Bi", "count": 3, "mean_charge": 1.13, "in_the_perfect_crystal": 1.11}, {"element": "Se", "count": 3, "mean_charge": -0.65, "in_the_perfect_crystal": -0.66}]}}}, "second_code": {"method": "Our DFT code repeated the stable states in r²SCAN+rVV10 as single points on VASP's structures and spins, with its own PAW files and its own energies of the elements. It then searched each for a lower electronic state, with the spin free and the atoms held. The structures, the band edges, any change in a larger supercell and any hydrogen-like estimate are taken from the first calculation, so those aren't checked.", "formation_energy_from_the_elements_in_mid_gap": {"VASP_eV": -0.01, "dft_eV": -0.04}, "search_by_charge": {"+1": "It found no state more than 0.05 eV lower."}}}, "HSE06": {"method": {"name": "HSE06 supercell at one k-point, with the atoms relaxed from where r²SCAN+rVV10 left them after a search in PBEsol, and corrected for its size, with r²SCAN+rVV10's changes of energy in a larger supercell of 95 atoms at four k-points", "program": "Our DFT code, after the semilocal runs in VASP 6.6.1, with our own scripts for the search, the relaxations and the size correction", "known_error": "As it's run here, 19 levels of single donors were 0.10 eV from measured ones on average, or 32% of their mean depth. It gave no value for 1 more, which may be the harder ones. For impurities of all sorts it missed our pass mark in Ge, since it lacked over a fifth of the levels and it often mistook the change from one guest to another: 30 levels were 24% of the gap off on average, and mostly too high. The tests of the method as it's run here weren't blind: the calculation, and our rules for which values count, were refined after results on those cases had been seen, though nothing was fitted to them. With an earlier build of VASP, no larger supercell and the atoms held, a blind test missed our pass mark on 20 donors, whose depths were 0.13 eV from measured ones on average (59% of the mean depth)."}, "values": {"host_band_gap_eV": 0.84, "stable_charges": [1, 0], "further_charges_may_be_stable": true, "transition_levels": [{"charges": "+1/0", "rests_on": "a hydrogen-like model with r²SCAN's band mass", "above_valence_band_eV": 0.84, "below_conduction_band_eV": 0.0, "kind": "shallow donor"}]}}, "DD-RSH-CAM": {"method": {"name": "DD-RSH-CAM supercell at one k-point, with the atoms relaxed from where r²SCAN+rVV10 left them after a search in PBEsol, and corrected for its size, with r²SCAN+rVV10's changes of energy in a larger supercell of 95 atoms at four k-points", "program": "Our DFT code, after the semilocal runs in VASP 6.6.1, with our own scripts for the search, the relaxations and the size correction", "known_error": "As it's run here, 20 levels of single donors were 0.15 eV from measured ones on average, or 50% of their mean depth, and mostly too deep. For impurities of all sorts it missed our pass mark in Ge, since it lacked over a fifth of the levels and it often mistook the change from one guest to another: 30 levels were 23% of the gap off on average, and mostly too high. The tests of the method as it's run here weren't blind: the calculation, and our rules for which values count, were refined after results on those cases had been seen, though nothing was fitted to them. With an earlier build of VASP, no larger supercell and the atoms held, a blind test missed our pass mark on 17 donors, whose depths were 0.19 eV from measured ones on average (79% of the mean depth)."}, "values": {"host_band_gap_eV": 0.75, "stable_charges": [1, 0], "further_charges_may_be_stable": true, "transition_levels": [{"charges": "+1/0", "rests_on": "a hydrogen-like model with r²SCAN's band mass", "above_valence_band_eV": 0.75, "below_conduction_band_eV": 0.0, "kind": "shallow donor"}]}}}, "agreement": "The functionals r²SCAN+rVV10, HSE06 and DD-RSH-CAM agree that this defect can turn positive (a donor level), and that it is stable at a charge of +1 and 0. A level counts here however deep it is, and needn't dope the crystal. Further charges may be stable in each. The one level that can be compared is (+1/0): r²SCAN+rVV10, HSE06 and DD-RSH-CAM make it shallow by the same hydrogen-like model, and differ by under 1% of the gap. These results aren't independent: the hybrids start from r²SCAN+rVV10's structures and spins, or from each other's, and try no other charge, and r²SCAN+rVV10 takes HSE06's band edges.", "formation_energy_from_the_elements_in_mid_gap": {"about": "The guest comes from its element at 0 K, and any atom that it replaces returns to its own, so no compound limits their chemical potentials. The Fermi level is in the middle of HSE06's gap, and each method has its own lowest charge there. The elements have r²SCAN's structures and magnetic orders in each method, but for weak moments and moves worth under 0.05 eV, and any change that r²SCAN found in a larger supercell is added in each. Unless it's noted otherwise, the r²SCAN and rev-vdW-DF2 values are VASP's, shifted by our DFT code's difference from it on single points in r²SCAN. The HSE06 value comes from the same code and supercells as its levels, with no dispersion forces. The rev-vdW-DF2 value comes from single points in VASP on r²SCAN's structures and spins, at each charge within 0.5 eV of the lowest in r²SCAN. HSE06's and rev-vdW-DF2's formation energies haven't been checked against measurements.", "r²SCAN+rVV10": {"program": "VASP, shifted towards our DFT code", "charge": 1, "energy_eV": -0.04}, "HSE06": {"program": "our DFT code", "charge": 1, "energy_eV": -0.1, "by_charge_with_fermi_level_at_valence_band_top_eV": {"+1": -0.52}}, "rev-vdW-DF2": {"program": "VASP, shifted towards our DFT code", "charge": 1, "energy_eV": -0.04}, "agreement": {"on_the_sign": "too near zero to tell", "spread_eV": 0.06}}, "explaining_quantities": {"about": "These are for the first supercell, and the charges that came out stable, except those whose energy is only an estimate. Each functional relaxes from the last one's structure, and stops once it's predicted to gain under 8 meV more (16 in r²SCAN, after its first step), so distances may be a few hundredths of an Å off its own minimum, or still the last one's. One k-point can split bonds that should be equal, by as much as 6% for a soft centre in a narrow gap, and so a splitting of that size doesn't show a real distortion. A guest's move off its site may be false too. Orbitals are Kohn–Sham ones at the supercell's one k-point, which misses the band edges, and count from that functional's own valence-band top with no correction for the cell's charge, so they aren't transition levels. The nearest atoms needn't all be bonded.", "host_band_edges_on_r²SCAN+rVV10's_structure_with_the_mean_potentials_aligned": {"r²SCAN+rVV10": {"valence_band_top_eV": 0.0, "conduction_band_bottom_eV": 0.59}, "HSE06": {"valence_band_top_eV": -0.17, "conduction_band_bottom_eV": 0.64}}, "host_static_permittivity_in_r²SCAN_principal_values": [14.5, 81.7, 81.7], "r²SCAN+rVV10": {"moments_and_shares": "within VASP's atomic spheres", "nearest_atoms_of_the_replaced_atom_Å": {"Bi": [2.84, 2.85, 2.86]}, "by_charge": {"+1": {"no_atom_moved_in_this_functional": true, "nearest_atoms_Å": {"Bi": [3.17, 3.17, 3.17], "Se": [3.56, 3.59, 3.59]}, "guest_off_its_site_Å": 0.2, "largest_move_of_a_host_atom_Å": 0.21, "the_cell's_moment_μB": 0, "highest_filled_orbital": {"eV": -0.33, "percent_on_the_guest": 1}, "lowest_empty_orbital": {"eV": 1.13, "percent_on_the_guest": 1}}}}, "HSE06": {"moments_and_shares": "Hirshfeld's and Voronoi's, in our DFT code", "nearest_atoms_of_the_replaced_atom_Å": {"Bi": [2.84, 2.84, 2.85]}, "by_charge": {"+1": {"nearest_atoms_Å": {"Bi": [3.18, 3.18, 3.19], "Se": [3.59, 3.6, 3.6]}, "guest_off_its_site_Å": 0.23, "largest_move_of_a_host_atom_Å": 0.22, "the_cell's_moment_μB": 0, "highest_filled_orbital": {"eV": -0.31, "percent_on_the_guest": 1}, "lowest_empty_orbital": {"eV": 1.42, "percent_on_the_guest": 1}}}}, "DD-RSH-CAM": {"moments_and_shares": "Hirshfeld's and Voronoi's, in our DFT code", "nearest_atoms_of_the_replaced_atom_Å": {"Bi": [2.84, 2.84, 2.85]}, "by_charge": {"+1": {"nearest_atoms_Å": {"Bi": [3.18, 3.18, 3.18], "Se": [3.57, 3.58, 3.59]}, "guest_off_its_site_Å": 0.22, "largest_move_of_a_host_atom_Å": 0.21, "the_cell's_moment_μB": 0, "highest_filled_orbital": {"eV": -0.34, "percent_on_the_guest": 1}, "lowest_empty_orbital": {"eV": 1.32, "percent_on_the_guest": 1}}}}}, "structure": {"host": {"relaxed_in": "r²SCAN+rVV10", "relaxed_by": "our DFT code", "cell": {"a": 4.145, "c": 29.28}, "sites": [["Bi", "6c", 0, 0, 0.3994], ["Se", "3a", 0, 0, 0], ["Se", "6c", 0, 0, 0.2143]], "starting_structure": "a measured one from the Crystallography Open Database"}, "defect_in_r²SCAN+rVV10": {"supercell_vectors_Å": [[-10.362, 3.589, 0.0], [-4.145, -4.786, -9.76], [-6.217, -5.982, 9.76]], "the_16_nearest_atoms_from_the_guest_by_charge_Å": {"+1": [["Bi", 2.22, -1.27, 1.87], ["Bi", -2.22, -1.27, 1.87], ["Bi", 0.0, 2.57, 1.87], ["Se", 0.01, -2.39, -2.64], ["Se", -2.1, 1.24, -2.63], ["Se", 2.09, 1.23, -2.65], ["Se", 2.08, -3.59, 0.2], ["Se", 2.05, 3.61, 0.23], ["Se", -4.16, -0.02, 0.22], ["Se", 4.16, -0.02, 0.23], ["Se", -2.06, 3.62, 0.21], ["Se", -2.11, -3.6, 0.21], ["Se", 0.01, -2.37, 3.67], ["Se", 2.07, 1.21, 3.68], ["Se", -2.07, 1.2, 3.68], ["Bi", -0.04, 2.39, -4.14]]}}}, "notes": {"on all the methods": ["Charges from +1 to −1 were calculated, in a supercell of 50 atoms whose images lie 11.0 Å apart. There, at one mean-value k-point, away from Γ, VASP relaxed 26 defect structures with PBEsol, and then, with r²SCAN+rVV10, the best at each charge that the defect held. A relaxation stops, often at its first step in the second functional, once it is predicted to gain under 4 meV more in the first or 8 meV in the second (16 after its first step), and that gain is counted. One that runs out of steps may have up to 50 meV left. The size correction (after Kumagai and Oba) uses a static permittivity of 15 to 82 by axis. Of the structures in PBEsol, 4 began from random distortions on the reported site, at a charge of +1. Where PBEsol left other forms near the best there, the lowest few were relaxed in r²SCAN+rVV10 too. That stage found no clearly lower state that is counted. Each of two sites of Se had its own search through the charges. The numbers here are for the site Se2, on which the defect costs least in r²SCAN+rVV10, to within 0.05 eV, at a charge of +1.", "At a charge of −1 the extra electrons spread widely from each of the search's usual starting structures that settled in PBEsol, whose conduction band lies too low. So four distorted starting structures were relaxed again at a k-point where that band lies 0.31 eV higher. None gave a settled structure with those electrons localised in the gap. A DX centre isn't ruled out.", "The levels on the other site are only for information, and are from r²SCAN+rVV10's energies in the first supercell, counted from HSE06's valence-band top. On Se1 it costs 0.36 eV more in mid-gap, and has (+1/0) shallow, under 0.01 eV from the conduction-band bottom by a hydrogen-like model.", "Only the nearest neighbours are listed, so longer bonds may be left out.", "An element's sites are numbered in the order in which the structure lists them.", "Every value leaves out spin–orbit coupling, which in r²SCAN+rVV10 narrows the host's gap by 0.55 eV (91%).", "The host was relaxed with its symmetry kept. On a coarser k-mesh that both codes took, VASP's gap with the supercell's PAW files differs from our DFT code's in HSE06 by +0.001 eV (+0.1%), and in DD-RSH-CAM by +0.022 eV (+3.0%).", "DD-RSH-CAM's share of exact exchange comes from the electronic permittivity in r²SCAN, and wasn't made self-consistent. Fitted to the screening in the random-phase approximation on r²SCAN's bands, its inverse range is 1.19 Å⁻¹.", "Spin–orbit coupling closes the host's gap in r²SCAN, or nearly does, and may invert its bands, so that gap's change may understate how far the edges move.", "The search can still miss a lower structure. In 91 settled defects of a random sample, twelve further random starting structures at each charge that they held lowered the least energy at some Fermi level by over 0.1 eV in 11, in r²SCAN's first supercell. The median of those falls was 0.4 eV (17% of the gap), and the largest 1.9 eV. Counting unstable charges too, 27 of 424 states fell by over 0.1 eV. This record's values include no such further random structures.", "To scale any error here, 0.1 eV is 12% of this crystal's gap in HSE06. The tests and other runs of ours that the methods' notes cite mostly used earlier builds of the programs."], "on r²SCAN+rVV10": ["Aligned by the mean electrostatic potential, HSE06's valence-band top lies 0.17 eV below r²SCAN+rVV10's, and its conduction-band bottom 0.05 eV above r²SCAN+rVV10's, whose gap is 0.59 eV with the supercell's settings. Unless it is said below, a deep level stays put while those edges move, so its depth changes by that edge's shift.", "With r²SCAN+rVV10, VASP also relaxed the states that are stable or nearly so in a larger supercell, of 95 atoms whose images lie 14.3 Å apart, and corrected them likewise. That changed their energies by +0.02 eV at +1. In that cell they and the perfect crystal were last relaxed with four k-points in place of one, which by itself changed their energies by up to 0.01 eV. The results include those changes, while the structures are the first cell's. Any other charge takes the change of the nearest one that was repeated. Counting from the valence-band top, the first cell alone gave (+1/0) shallow, under 0.01 eV from the conduction-band bottom by a hydrogen-like model.", "The level (+1/0) is shallow: no deeper state of its electron was found by a search that began in PBEsol, and a hydrogen-like model with a calculated band mass of 0.17 free-electron masses binds it by under 0.01 eV.", "At a charge of +1, it has 3 Bi at 3.17 Å and 3 Se at 3.56 to 3.59 Å, where Se had 3 Bi at 2.85 Å and 3 Se at 3.67 Å.", "I₂ is taken as no richer than at 1000 K and 1 bar, and all else is at 0 K. With the Fermi level less than 0.11 eV above the valence-band top its energy is below zero, so it would form until it had pushed the Fermi level back.", "The chemical potentials rest on energies at 0 K in r²SCAN+rVV10, by our DFT code, of the elements, the host and any competing phases, each relaxed within its symmetry and searched for lower magnetic states in small cells. Those phases were picked from lists of known and predicted crystals by earlier calculations and learned potentials' estimates, so one may have been missed. Unmeasured cells that seem to be only the host with a little of the guest weren't counted."], "on HSE06": ["Our DFT code then relaxed the perfect cell and two of the defect's structures in HSE06, on the same lattice but without dispersion forces. The perfect cell's atoms moved by up to 0.03 Å, which gained 0.04 eV, and the defect's structures were given the same moves beforehand. The valence-band top and the gap of 0.84 eV are HSE06's by our DFT code for the crystal's own cell, whose atoms were relaxed likewise, but on a k-mesh and with its symmetry kept. That widened the gap by 0.03 eV.", "At each structure's end our DFT code searched for a lower electronic state, with the net spin free. The atoms were held in that search, so it can miss a state that is lower only once they have moved. For the states that count it found none more than 0.03 eV lower.", "With r²SCAN+rVV10, VASP also relaxed the states that are stable or nearly so in a larger supercell, of 95 atoms whose images lie 14.3 Å apart, and corrected them likewise. That changed their energies by +0.02 eV at +1. In that cell they and the perfect crystal were last relaxed with four k-points in place of one, which by itself changed their energies by up to 0.01 eV. HSE06 wasn't run in that cell, and its energies at those charges are given the same changes. Any other charge takes the change of the nearest one that was repeated.", "As the Fermi level rises through the gap, the defect's charge goes from +1 to 0. (+1/0) is shallow: no deeper state of its electron was found, and a hydrogen-like model with a calculated band mass of 0.17 free-electron masses binds it by under 0.01 eV. No negative state was found to be stable in the gap.", "Counting from the valence-band top, the study from r²SCAN+rVV10's energies, in HSE06's gap of 0.81 eV on r²SCAN's structure, has (+1/0) shallow, under 0.01 eV from the conduction-band bottom by a hydrogen-like model.", "At a charge of +1, it has 3 Bi at 3.18 Å and 3 Se at 3.60 Å, where Se had 3 Bi at 2.84 Å and 3 Se at 3.72 Å.", "In HSE06 some of the charge is in a band at a charge of 0, so that state is left out.", "The defect's own relaxation in HSE06 gained 0.01 eV at +1.", "These further numbers aren't settled. A state at a charge of 0 isn't counted, since some of the charge is in a band. If it is counted, then by HSE06's own states, at +1 and 0, (+1/0) lies 0.45 eV inside the conduction band. The energy of so spread an electron depends on the cell. At its one k-point, the perfect crystal's lowest empty level lies 0.55 eV above the conduction-band bottom, and the electron gains up to 0.09 eV by exchange with itself.", "A shallow level's depth isn't the hybrid's own, since the model takes the mass and permittivity that the study in r²SCAN used."], "on DD-RSH-CAM": ["Our DFT code then relaxed the perfect cell and two of the defect's structures in DD-RSH-CAM, on the same lattice but without dispersion forces. The perfect cell's atoms moved by up to 0.01 Å, which gained 0.01 eV, and the defect's structures were given the same moves beforehand. The valence-band top and the gap of 0.75 eV are DD-RSH-CAM's by our DFT code for the crystal's own cell, whose atoms were relaxed likewise, but on a k-mesh and with its symmetry kept. That widened the gap by 0.02 eV. DD-RSH-CAM's share of exact exchange falls from 100% at short range to 6% at long range, which is the inverse of the crystal's electronic permittivity, and is half way between at 0.4 Å.", "At each structure's end our DFT code searched for a lower electronic state, with the net spin free. The atoms were held in that search, so it can miss a state that is lower only once they have moved. For the states that count it found none more than 0.03 eV lower.", "With r²SCAN+rVV10, VASP also relaxed the states that are stable or nearly so in a larger supercell, of 95 atoms whose images lie 14.3 Å apart, and corrected them likewise. That changed their energies by +0.02 eV at +1. In that cell they and the perfect crystal were last relaxed with four k-points in place of one, which by itself changed their energies by up to 0.01 eV. DD-RSH-CAM wasn't run in that cell, and its energies at those charges are given the same changes. Any other charge takes the change of the nearest one that was repeated.", "As the Fermi level rises through the gap, the defect's charge goes from +1 to 0. (+1/0) is shallow: no deeper state of its electron was found, and a hydrogen-like model with a calculated band mass of 0.17 free-electron masses binds it by under 0.01 eV. No negative state was found to be stable in the gap.", "Counting from the valence-band top, the study from r²SCAN+rVV10's energies, in HSE06's gap of 0.8 eV, has (+1/0) shallow, under 0.01 eV from the conduction-band bottom by a hydrogen-like model.", "At a charge of +1, it has 3 Bi at 3.18 Å and 3 Se at 3.58 Å, where Se had 3 Bi at 2.85 Å and 3 Se at 3.69 Å.", "In DD-RSH-CAM some of the charge is in a band at a charge of 0, so that state is left out.", "The defect's own relaxation in DD-RSH-CAM gained 0.00 eV at +1.", "These further numbers aren't settled. A state at a charge of 0 isn't counted, since some of the charge is in a band. If it is counted, then by DD-RSH-CAM's own states, at +1 and 0, (+1/0) lies 0.43 eV inside the conduction band. The energy of so spread an electron depends on the cell. At its one k-point, the perfect crystal's lowest empty level lies 0.55 eV above the conduction-band bottom, and the electron gains up to 0.11 eV by exchange with itself.", "A shallow level's depth isn't the hybrid's own, since the model takes the mass and permittivity that the study in r²SCAN used."]}, "run_times": ["HSE06 single point, with a search for lower states, in our DFT code (50 atoms): 181 s on 8 vCPUs (AMD EPYC).", "HSE06 relaxation, with a search for lower states, in our DFT code, 3 runs (50 atoms): 203 to 443 s each on 8 vCPUs (AMD EPYC, Intel Xeon).", "HSE06 band edges of the host in our DFT code (5 atoms): 5 s on 16 vCPUs (AMD EPYC).", "HSE06 relaxation of the host's own cell in our DFT code (5 atoms): 45 s on 8 vCPUs (Intel Xeon).", "HSE06 band edges of the host in our DFT code (5 atoms): 14 s on 8 vCPUs (AMD EPYC).", "DD-RSH-CAM single point, with a search for lower states, in our DFT code (50 atoms): 342 s on 8 vCPUs (AMD EPYC).", "DD-RSH-CAM relaxation, with a search for lower states, in our DFT code, 3 runs (50 atoms): 187 to 439 s each on 8 vCPUs (AMD EPYC).", "DD-RSH-CAM band edges of the host in our DFT code, 2 runs (5 atoms): 8 to 17 s each on 16 vCPUs (AMD EPYC, Intel Xeon).", "DD-RSH-CAM relaxation of the host's own cell in our DFT code (5 atoms): 32 s on 8 vCPUs (AMD EPYC).", "HSE06 single point of a reference in our DFT code, 2 runs (3 to 4 atoms): 17 s each on 8 vCPUs (AMD EPYC).", "r²SCAN+rVV10 single point, with a search for lower states, in our DFT code, 2 runs (50 atoms): 119 to 154 s each on 8 vCPUs (Intel Xeon).", "r²SCAN+rVV10 single point of a reference in our DFT code, 2 runs (3 to 4 atoms): 3 to 4 s each on 8 vCPUs (AMD EPYC)."]}